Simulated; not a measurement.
{"formula": "Mg2SeBr2", "space_group": "R-3m", "property": "refractive index and optical absorption", "method": {"name": "r²SCAN+rVV10 by independent particles, moved to HSE06's gap, without excitons, local fields, phonons or spin–orbit coupling", "program": "dft", "known_error": "In our tests on 54 crystals with direct gaps over 1.2 eV, it missed the refractive index measured below the gap by 3% on average, while Abbe numbers were about a quarter too high, and absorption near the edge was often only half the measured."}, "notes": ["Local fields would lower the index and the absorption most for light polarised perpendicular to its layers. In our tests on four layered semiconductors, that index less the one within the layers was 0.2 to 0.6 too high, so a large birefringence may be half the real one, and a small one many times too small or of the wrong sign.", "The remaining notes are on the crystal's structure and ground state.", "The gap in r²SCAN+rVV10 is typically 20 to 30% too narrow, by our tests."], "caution": "Some of these results are doubtful; see the notes after them.", "structure": {"cell": {"a": 3.842, "c": 28.182}, "sites": [["Mg", "6c", 0, 0, 0.3895], ["Se", "3a", 0, 0, 0], ["Br", "6c", 0, 0, 0.2243]], "relaxed_in": "r²SCAN+rVV10", "starting_structure": "a calculated one from the Alexandria database"}, "values": {"refractive_index_at_long_wavelengths": 2.05, "electronic_permittivity": 4.2, "refractive_index_at_589_nm": 2.11, "refractive_index_at_589_nm_by_polarisation": {"across c": 2.13, "along c": 2.08}, "birefringence_at_long_wavelengths": 0.037, "birefringence_at_589_nm": 0.047, "abbe_number": 25, "onset_of_direct_absorption_at_1_per_μm_eV": 4.32, "onset_above_band_gap_eV": 0.3, "onset_of_direct_absorption_at_10_per_μm_eV": 4.88, "direct_absorption_at_589_nm_per_μm": 0, "efficiency_of_an_ideal_solar_cell_0.5_μm_thick_by_direct_absorption_percent": 0.0}, "ground_state": {"method": "r²SCAN+rVV10", "program": "dft", "energy_above_hull_meV_per_atom": 2, "magnetic_order": "none"}, "notes_on_the_results": {"notes": ["Every transition is moved up by 0.25 eV, which makes the least direct gap 4.25 eV, as in HSE06. The band gap in HSE06 is 4.02 eV, and without phonons nothing is absorbed between the two.", "The transition across r²SCAN+rVV10's least direct gap, at Γ, is allowed: its Kane energy 2|p|²/m is 5.88 eV, as a mean over polarisations (8.8 across c and 0.00 along c). That is summed over the 2 transitions within about 0.03 eV of the lowest.", "Some polarisation reaches 1 per μm at 4.28 eV, and at 4.79 eV all of them do, a spread of 0.51 eV. By axis, it is first reached at 4.28 eV across c and 4.79 eV along c.", "Up to 11 eV, the mean ε₂, smoothed by 0.1 eV, has peaks of 8.0 at 7.0 eV and 8.2 at 8.4 eV.", "Spin–orbit coupling, which is left out, narrows the least direct gap by 0.15 eV, and may move the onsets by as much.", "The onsets share the error of HSE06's gap. In our tests on crystals other than halides to which it gave 4 to 6 eV, HSE06 missed 14 measured band gaps by 0.4 eV on average, nearly always too narrow, and 28 edges of absorption by as much, either way."]}, "run_times": {"this_property": ["HSE06 single point with band energies (5 atoms, 49 k-points, bands at 3 k-points): 8 s on 16 vCPUs (AMD EPYC).", "r²SCAN+rVV10 single point with independent-particle optics (5 atoms, 169 k-points, 48 bands, k·p interpolation between the k-points): 19 s on 4 vCPUs (AMD EPYC).", "r²SCAN+rVV10 single point with independent-particle optics (5 atoms, 169 k-points, 1 k-point for the optics, 12 empty bands): 9 s on 4 vCPUs (AMD EPYC).", "Together these used 4.0 vCPU-minutes."]}}